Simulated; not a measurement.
{"formula": "ZrW2O8", "space_group": "P2_13", "property": "point defect", "of": {"defect": "Nb on Zr's site"}, "method": {"name": "r²SCAN supercell at one k-point, searched from several starting structures in PBEsol, relaxed in VASP, given its energies by single points in our DFT code, corrected for its size, and set against HSE06's band edges", "program": "VASP 6.6.1 for the supercells' structures, with our DFT code for their energies, our DFT code for the band edges and the permittivity, and pydefect 0.10.1 for the correction", "known_error": "Twenty donors' levels were 0.15 eV from measured ones on average, but the seven deeper than 0.1 eV were 0.4 off and the worst 1.4; formation energies were 0.5 eV off for Schottky and Frenkel pairs, nearly all in halides, and a like calculation of neutral oxygen vacancies was 0.8 eV off. All those tests but the oxygen vacancies' had VASP's energies for the supercells, and not our DFT code's. The cells weren't relaxed again in our DFT code, which would usually change the energies only slightly. A capture's relaxation and emission peak are more sensitive to that."}, "notes": ["The remaining notes are on the crystal's structure and ground state.", "In a wide-gap oxide of Ti, V, Nb, Ta, Mo or W, the gap in r²SCAN is typically 0 to 15% below the measured edge of absorption, by our tests."], "caution": "Some of these results are doubtful; see the notes after them.", "structure": {"cell": {"a": 9.21}, "sites": [["Zr", "4a", 0.2516, 0.2516, 0.2516], ["W", "4a", 0.5914, 0.5914, 0.5914], ["W", "4a", 0.8497, 0.8497, 0.8497], ["O", "4a", 0.484, 0.484, 0.484], ["O", "4a", 0.7409, 0.7409, 0.7409], ["O", "12b", 0.036, 0.8064, 0.8166], ["O", "12b", 0.0442, 0.3036, 0.188]], "relaxed_in": "r²SCAN", "starting_structure": "a measured one from the Crystallography Open Database"}, "values": {"host_band_gap_eV": 5.18, "stable_charges": [1, 0, -1, -2], "transition_levels": [{"charges": "+1/0", "above_valence_band_eV": 3.89, "below_conduction_band_eV": 1.29}, {"charges": "0/-1", "above_valence_band_eV": 4.59, "below_conduction_band_eV": 0.59}, {"charges": "-1/-2", "above_valence_band_eV": 5.11, "below_conduction_band_eV": 0.07}], "formation_energy_with_fermi_level_at_valence_band_top_eV": {"+1": -2.96, "0": 0.93, "-1": 5.53, "-2": 10.64}, "formation_energy_with_fermi_level_in_mid_gap_eV": -0.37, "growth_for_these_energies": {"favours_the_defect": "most", "chemical_potentials_from_elements_at_0_K_eV": {"Nb": -4.41, "Zr": -6.65}, "in_equilibrium_with": ["the phases into which the crystal would decompose, in its place", "solid WO₃ from the Materials Project", "solid ZrO₂ from the Materials Project", "solid W₉O₂₆ (structure by analogy)", "solid Nb₁₂WO₃₃ from the Materials Project"]}, "unpaired_electrons": {"+1": 0, "0": 1, "-1": 2, "-2": 3}, "capture_of_a_carrier": {"charge_before": 0, "captures": "hole", "zero_phonon_line_eV": 3.89, "relaxation_energy_eV": null, "mean_phonon_energy_meV": null, "huang_rhys_factor": null, "classical_barrier_to_nonradiative_capture_eV": null, "emission_peak_if_radiative_eV": null, "emission_width_at_300_K_eV": null}}, "ground_state": {"method": "r²SCAN", "program": "our DFT code", "energy_above_hull_meV_per_atom": 47, "magnetic_order": "none"}, "notes_on_the_results": {"notes": ["Charges from +1 to −3 were calculated, in a supercell of 88 atoms whose images lie 13.0 Å apart. There, at one mean-value k-point, away from Γ, VASP relaxed 21 defect structures with PBEsol, and then, with r²SCAN, the best at each charge that the defect held. A relaxation stops, often at its first step in the second functional, once it is predicted to gain under 4 meV more in the first or 8 meV in the second, and that gain is counted. One that runs out of steps may have up to 50 meV left. The size correction (after Kumagai and Oba) uses a static permittivity of 11.5.", "Aligned by the mean electrostatic potential, HSE06's valence-band top lies 0.70 eV below r²SCAN's, and its conduction-band bottom 0.38 eV above r²SCAN's, whose gap is 4.11 eV with the supercell's settings. These values leave out spin–orbit coupling, which narrows the ground state's gap by 0.04 eV. Unless it is said below, a deep level stays put while those edges move, so its depth changes by that edge's shift.", "The formation energies and levels are from single points in our DFT code with r²SCAN, at the same k-point, on the structures that VASP relaxed: the perfect cell's and the defect's at charges of +1, 0, −1, −2 and −3. The elements' energies are our DFT code's too, as the chemical potentials are. The structures, the spins, the orbitals that decide which states count and the relaxation that follows a capture are VASP's. So are r²SCAN's own gap and band edges above, and the energy by which the perfect crystal traps a carrier, which therefore compares only roughly with the energies here.", "At a charge of +1, it has 6 O at 1.95 to 2.05 Å, where Zr had 6 O at 2.05 to 2.11 Å. At a charge of 0, with one unpaired electron and 63% of the atoms' spin on one Nb, it has 6 O at 1.99 to 2.07 Å, where Zr had 6 O at 2.05 to 2.11 Å. At a charge of −1, with two unpaired electrons and 57% of the atoms' spin on one Nb, it has 6 O at 2.03 to 2.09 Å, where Zr had 6 O at 2.05 to 2.11 Å. At a charge of −2, with three unpaired electrons and 46% of the atoms' spin on one Nb, it has 6 O at 2.06 to 2.10 Å, where Zr had 6 O at 2.05 to 2.11 Å.", "These energies put the crystal 47 meV per atom above its competing phases of other formulas, so it is taken as level with them, which narrows the chemical potentials' range or fixes them.", "At a charge of 0 the defect can capture a hole from the valence-band top, which frees 3.89 eV. The energy that the atoms then give to phonons is too sensitive to the small forces that were left on the initial structure, so it isn't given, and nor is what follows from it. Any error in HSE06's gap passes into these energies. Transitions within Nb's own d or f shells weren't calculated. The hole is taken from its band's edge, though by this method it first traps itself in this crystal, by 1.04 eV, which would lower the zero-phonon line by as much.", "Where Nb has a partly filled d or f shell, its levels are less sure, since r²SCAN misplaces such a shell. That near the conduction-band bottom, and at so high a charge, (−1/−2) may not lie in the gap at all, given the error of the correction for the cell's size.", "These numbers aren't settled, and are only for information. With the Fermi level at the valence-band top, the formation energy came out at 17.60 eV at a charge of −3.", "O₂ is taken as no richer than at 1000 K and 1 bar, and all else is at 0 K. With the Fermi level less than 2.96 eV above the valence-band top its energy is below zero, so it would form until it had pushed the Fermi level back.", "The level (−1/−2) lies inside r²SCAN's own conduction band, and would leave the gap if it moved with that edge to HSE06's. By this method, the last electron at a charge of −1 and −2 is bound hardly more deeply, if at all, than one that traps itself in the perfect crystal, which gains 0.49 eV with its self-interaction avoided. So it may belong or pass to the host, and those charges may not be stable. Each charge's spin was chosen at a k-point that splits degenerate levels, and in PBEsol unless another came close there, so a higher one may be the true one. Only the nearest neighbours are listed, so longer bonds may be left out. In such a compound of W, HSE06's gap may be too wide as well as too narrow, and the levels' depths err with it. The edges' error also passes into the formation energies of charged states, and of those with a shallow or localised carrier.", "The remaining notes are on the crystal's structure and ground state.", "Another structure of this formula, one built by analogy with a form of ZrMo₂O₈, in space group C2/m, lies 5 meV per atom below the crystal."]}, "run_times": {"this_property": ["Our DFT code, HSE06 single point with band energies (44 atoms, 2×2×2 k-mesh, bands at 1 k-point): 3.4 min on 16 vCPUs (AMD EPYC).", "Our DFT code, r²SCAN single point with band energies (44 atoms, 32 k-points, bands at 4 k-points): 14 s on 16 vCPUs (AMD EPYC).", "Our DFT code, r²SCAN DFPT Γ-point phonons, permittivity and Born charges with their ground state (44 atoms, 3×3×3 k-mesh, further k-points of its own for the field's response): 4.0 min on 16 vCPUs (AMD EPYC).", "pydefect, finite-size charge corrections, 26 runs: 2 to 3 s each on 4 vCPUs (AMD EPYC), summing to 57 s.", "Our DFT code, r²SCAN single point, 6 runs (88 atoms, 1 k-point): from 57 s (charged cell) to 2.9 min (spin-polarised, charged cell) on 4 vCPUs (Intel Xeon), summing to 11 min.", "Its runs, timed or not, include those on the perfect crystal, and any on an element, but not those behind its hull of competing phases."]}}